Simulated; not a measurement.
{"formula": "RbKThBr6", "space_group": "P-31c", "property": "orbital make-up of the electronic states", "method": {"name": "r²SCAN+rVV10, with Löwdin's projections of the states", "program": "our DFT code", "known_error": "In our tests on 61 crystals, our DFT code and VASP agreed within 0.05 eV on a centre and 1 point on a share nine times in ten, but another choice of orbitals often changes a share by 10 to 60% of itself, and typically moves a centre by 0.1 eV, or by 0.3 for an early metal's d and 0.7 for a metal's p."}, "notes": ["Our DFT code projects the states on free atoms' orbitals, made orthogonal by Löwdin's method, and our own script averages over energy, so counts and shares are approximate.", "A shell's centre is the mean energy of the middle 80% of its filled states, over all its element's atoms, and its marks are the means around their 10% and 90% points. Its count includes its share of the bonds, so a formally empty shell has one too.", "Energies are from the valence-band top, and states are counted down to −12 eV, or −17 for Rb 4p, K 3p, Th 6d and Br 4p. A shell may have gaps between its marks, so its centre is a mean and needn't be a level. Weight in a distant band can pull a mark far out, and the centre too.", "The shares of the highest filled and the lowest empty state are means over any states that are degenerate with them. Those within 0.3 eV can differ, since a flatter band nearby can outweigh that state.", "In reality the 5f states of Th are much changed by spin–orbit coupling and by correlation, which are left out, so their figures are only a rough guide.", "The rest of the states lies in shells that aren't named, such as most elements' outer s, or in no orbital, as between the atoms. Most metals' empty p shells aren't projected on, so their neighbours' counts and shares take in part of that weight.", "The d shell of Th is wide enough to take in part of the neighbours' states, so its weight in the filled states can be too high.", "The f shell of Th is empty in the free atom, so its count is mixed in from other states, and its weight in the filled states depends much on the projection.", "r²SCAN puts the empty f levels of Th too low, so their share of the lowest empty states can be too high.", "These states are calculated without spin–orbit coupling, which would split Br 4p, Rb 4p, Th 5f and Th 6d.", "The remaining notes are on the crystal's structure and ground state.", "The gap of a halide in r²SCAN+rVV10 is typically 25 to 35% too narrow, by our tests.", "With spin–orbit coupling a gap in r²SCAN+rVV10 is usually too narrow, so it needn't be nearer the real one than the gap without."], "structure": {"cell": {"a": 8.076, "c": 13.134}, "sites": [["Rb", "2b", 0, 0, 0], ["K", "2c", "1/3", "2/3", 0.25], ["Th", "2d", "2/3", "1/3", 0.25], ["Br", "12i", 0.0385, 0.384, 0.6261]], "relaxed_in": "r²SCAN+rVV10", "starting_structure": "a calculated one from the Alexandria database"}, "values": {"filled_shells": {"Rb 4p": {"electrons_per_atom": 6.0, "centre_eV": -8.85, "lower_mark_eV": -8.9, "upper_mark_eV": -8.8}, "K 3p": {"electrons_per_atom": 6.0, "centre_eV": -11.52, "lower_mark_eV": -11.6, "upper_mark_eV": -11.5}, "Th 6d": {"electrons_per_atom": 2.1, "centre_eV": null, "lower_mark_eV": null, "upper_mark_eV": -1.2}, "Th 5f": {"electrons_per_atom": 0.6, "centre_eV": -0.63, "lower_mark_eV": -0.9, "upper_mark_eV": -0.3}, "Br 4p": {"electrons_per_atom": 5.5, "centre_eV": -0.89, "lower_mark_eV": -1.9, "upper_mark_eV": -0.2}}, "shares_within_0.3_eV_of_the_valence_band_top_percent": {"Br 4p": 98, "Th 5f": 1, "the rest": 1}, "shares_within_0.3_eV_of_the_conduction_band_bottom_percent": {"Th 5f": 96, "Br 4p": 2, "the rest": 2}, "shares_of_the_highest_filled_state_percent": {"Br 4p": 98, "Th 5f": 1, "the rest": 1}, "shares_of_the_lowest_empty_state_percent": {"Th 5f": 98, "the rest": 2}}, "ground_state": {"method": "r²SCAN+rVV10", "program": "our DFT code", "energy_above_hull_meV_per_atom": 46, "magnetic_order": "none"}, "notes_on_the_results": {"notes": ["Part of Th 6d lies far down, among the s bands, which pull its lower mark down to −13.2 eV, and can pull its centre too, which comes out at −2.86 eV, so neither is given as a value.", "The highest energy at which Rb 4p holds most of the states is −8.83 eV, and the next band begins 6.65 eV above that. The highest energy at which K 3p holds most of the states is −11.48 eV, and the next band begins 2.60 eV above that."]}, "run_times": {"this_property": ["Our DFT code, r²SCAN+rVV10 single point with density of states (18 atoms, 48 k-points, 320-point k-mesh for the density of states): 42 s on 16 vCPUs (Intel Xeon)."]}}